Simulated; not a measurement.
{"material": "A monolayer of PbGeTe₂ (Ge and Te above, Pb and Te below), of SnS's type", "series": ["Monolayers of SnS's type, with X and Te above, Pb and Te below: the element X changes", "Monolayers of SnS's type, with Ge and Te above, X and Te below: the element X changes", "Monolayers of SnS's type, with Ge and X above, Pb and X below: the element X changes", "Monolayers of SnS's type, with Ge and X above, Pb and Te below: the element X changes", "Monolayers of SnS's type, with Ge and Te above, Pb and X below: the element X changes"], "method": "Plane-wave PAW DFT in VASP, with static nuclei and a dipole correction, for a free-standing layer. It's relaxed in r²SCAN+rVV10 at 600 eV and 10×10 k-points, and everything is relaxed again in each of r²SCAN, PBEsol and LDA. The polar form's lattice is relaxed. HSE06 gives single points on the r²SCAN+rVV10 structures, at 350 eV and 8×8 k-points. Levels are generalised Kohn–Sham ones, on the mesh and the lines of symmetry, or for HSE06 on its mesh and at the main method's edges and valleys. Spin–orbit coupling is left out unless it's named, and starts with spin were tried in r²SCAN+rVV10. The layer's type of structure is assumed, and it may never have been made in that form. The polar form is tested by shaking it and relaxing it again without symmetry, in one cell. A reversal is the same in every cell, on the polar form's lattice. Its path is a climbing-image elastic band without symmetry, by way of the lowest of several forms that lie midway between the polarities. Any other of those that lies under that band's top gets a band too, and the lowest top, to within 1%, is the barrier. It's tested for a lower way beside it, by its curvatures or, if it's a midway form, by a shake. HSE06's barrier is only the highest of its energies at the summits and wells of r²SCAN+rVV10's path, and not its own saddle's. Real layers switch by nuclei and moving walls, so the barrier gives no coercive field or Curie temperature. The FFT grids are set by hand, so that compared runs share them, and VASP warns wherever one is under its accurate size.", "definitions": "The layer has two puckered planes, in a rectangular cell of 4 atoms. Its polar shift is the metals' along x (armchair), against the chalcogens that they face across the layer. The polarisation is the dipole per area, from Berry phases on the straight way from no shift, and the effective charge is a metal's share of that dipole over the shift. The potential's step is the electrostatic potential in the vacuum above less that below, and so is positive where the dipole points up. An electron's vacuum level is that much higher below than above. The barrier is the top of the path over the polar form, with that form's lattice held. A free lattice could instead turn its polar axis by way of the form with the shift along the diagonal, which lies far lower.", "known_errors": ["Against measurements, r²SCAN+rVV10's mean absolute error, as a share of their mean, is 0.4% for lattice constants (16 values; 8% in changes between like cases, with 15 of 16 the right way; mark met); 21% for polar displacements in the types of NbOI₂ and CuInP₂S₆ (8 values, mostly too low; 33% in changes between like cases, with 5 of 5 the right way; mark missed); 5% for the metals' pairing in NbOI₂'s type (3 values, mostly too high; 16% in changes between like cases, with 3 of 3 the right way; mark met); and it's right on whether one cell is polar, antipolar or centred for 17 of 17 compounds (mark met). The marks are our own, and were set beforehand. Nearly all those measurements are of bulk crystals, and some at room temperature. They don't include the lattices of SnS, SnSe, GeS or GeSe, on which the methods differ far more.", "Polarisations and barriers weren't checked against measurements. In an early sample of these monolayers, r²SCAN+rVV10's barriers differ from the RPA's by 4.6% (4 cases, mostly above, and 8% at worst). A barrier depends steeply on the lattice. Repeats with other shakes and four times the search found no lower form, and moved the relaxed barriers by up to 0.2 meV a cell in SnS, GeSe and In₂Se₃, and 2.5 meV (0.9%) in CuInP₂S₆.", "In an early sample, Quantum ESPRESSO differs from VASP by 0.1% (2 cases, mostly below, and 0.8% at worst) in the polarisation, and 3.0% (2 cases, and 47% at worst) in the barrier. Each such percentage is the sum of the differences' sizes over the sum of the values'. A later case can differ by more than the sample's worst.", "Band edges and gaps weren't checked against measurements. These methods' gaps, HSE06's included, are usually under a free layer's quasiparticle gap.", "That coupling would move an edge on those atoms by tenths of an eV, and usually narrow the gap."], "verdict": {"r²SCAN+rVV10": "The polar form is a local minimum.", "r²SCAN": "The polar form is a local minimum.", "PBEsol": "The polar form is a local minimum.", "LDA": "The polar form is a local minimum.", "methods_agree_on_whether_it_has_a_stable_polar_form": "yes", "lower_forms": "Another form, listed below or met on the path of reversal, lies under it by at least 6 meV a cell in r²SCAN+rVV10."}, "form_relaxed_from_a_polar_start": {"r²SCAN+rVV10": {"lattice_A": [4.683, 4.377], "thickness_A": 3.0, "polar_shift_A": 0.332}, "r²SCAN": {"lattice_A": [4.75, 4.386], "thickness_A": 2.98, "polar_shift_A": 0.37}, "PBEsol": {"lattice_A": [4.531, 4.368], "thickness_A": 3.09, "polar_shift_A": 0.241}, "LDA": {"lattice_A": [4.481, 4.336], "thickness_A": 3.06, "polar_shift_A": 0.229}, "r²SCAN+rVV10_bonds_A": ["Pb: 1 Te at 2.97, 2 Te at 3.10, 2 Te at 3.32", "Ge: 1 Te at 2.74, 2 Te at 2.87, 2 Te at 3.61"], "polarisation_pC_per_m": {"r²SCAN+rVV10": 277.0, "r²SCAN": 295.0, "PBEsol": 221.0, "LDA": 222.0, "HSE06": 272.0}, "effective_charge_e": {"r²SCAN+rVV10": 5.3, "r²SCAN": 5.2, "PBEsol": 5.7, "LDA": 5.9, "HSE06": 5.2}, "potential's_step_V": {"r²SCAN+rVV10": -0.708, "r²SCAN": -0.725, "PBEsol": -0.587, "LDA": -0.566, "HSE06": -0.708}, "gap_eV": {"r²SCAN+rVV10": 1.229, "r²SCAN": 1.271, "PBEsol": 0.995, "LDA": 0.943, "HSE06": 1.402}, "valence_and_conduction_edges_against_the_vacuum_above_eV": {"r²SCAN+rVV10": [-4.896, -3.667], "r²SCAN": [-4.941, -3.67], "PBEsol": [-4.689, -3.694], "LDA": [-4.798, -3.855], "HSE06": [-5.002, -3.6]}, "their_places": {"r²SCAN+rVV10": ["0.80 of the way from Γ to X", "0.06 of the way from Y to S"], "HSE06": ["0.80 of the way from Γ to X", "0.06 of the way from Y to S"]}}, "other_forms'_energies_on_that_lattice_meV_per_cell": {"with no polar shift": {"r²SCAN+rVV10": 151.7, "r²SCAN": 191.68, "PBEsol": 57.13, "LDA": 48.99, "HSE06": 150.58}, "with the shift turned along y": {"r²SCAN+rVV10": 92.74, "r²SCAN": 123.08, "PBEsol": 29.8, "LDA": 24.93}, "with the cell's two metals shifted opposite ways": {"r²SCAN+rVV10": "relaxes to the polar form", "r²SCAN": "relaxes to the polar form", "PBEsol": "relaxes to the polar form", "LDA": "relaxes to the polar form"}, "relaxed from a start with the two planes slid opposite ways, and the metals close together between the chalcogens": {"r²SCAN+rVV10": 159.23, "r²SCAN": 158.76, "PBEsol": 217.64, "LDA": 224.11}}, "other_forms'_energies_on_their_own_lattices_meV_per_cell": {"with no polar shift": {"r²SCAN+rVV10": 100.1, "r²SCAN": 119.68, "PBEsol": 40.84, "LDA": 35.59}, "with the shift along the diagonal": {"r²SCAN+rVV10": 24.96, "r²SCAN": 31.19, "PBEsol": 9.38, "LDA": 8.13}}, "reversal_with_the_lattice_held": {"barrier_meV_per_cell": {"r²SCAN+rVV10": 92.77, "r²SCAN": 123.04, "PBEsol": 29.79, "LDA": 24.93, "HSE06": 92.95}, "methods_agree_that_the_top_is_above_the_polar_form": "yes", "route": {"r²SCAN+rVV10": "Relaxed along its whole length. At its top the shift is turned along y.", "r²SCAN": "Relaxed along its whole length. At its top the shift is turned along y.", "PBEsol": "Relaxed along its whole length. At its top the shift is turned along y.", "LDA": "Relaxed along its whole length. At its top the shift is turned along y."}, "r²SCAN+rVV10_path": {"distance_over_all_atoms_A": [0.0, 0.13, 0.25, 0.38, 0.51, 0.61, 0.7, 0.81, 0.93, 1.03], "energy_meV_per_cell": [0.0, 19.5, 54.3, 82.5, 92.8, 87.6, 72.1, 45.8, 11.8, 0.0], "polar_shift_A": [0.33, 0.27, 0.2, 0.11, 0.0, -0.08, -0.15, -0.23, -0.29, -0.33], "bonds_at_the_top_A": ["Pb: 1 Te at 2.95, 1 Te at 3.15, 1 Te at 3.16, 2 Te at 3.26", "Ge: 1 Te at 2.73, 1 Te at 2.94, 1 Te at 2.95, 1 Te at 3.52, 1 Te at 3.53"], "largest_force_left_at_the_top_eV_per_A": 0.009}}, "other_forms_in_larger_cells": {"search": "The learned potential PET-MAD relaxed 96 shaken starts in cells of 1×1, 2×1, 1×2, 3×1 and 2×2, on the polar form's lattice. r²SCAN+rVV10 then roughly relaxed its lowest other forms, which can lead back to one that is listed above.", "r²SCAN+rVV10": [{"cell": "2×2", "energy_over_the_polar_form_meV_per_cell": -6.0, "space_group_within_0.1_A": "P1", "size_of_its_step_V": 0.66, "thickness_A": 3.07}, {"cell": "2×2", "energy_over_the_polar_form_meV_per_cell": 12.0, "space_group_within_0.1_A": "Cmm2", "size_of_its_step_V": 0.67, "thickness_A": 3.08}]}, "r²SCAN+rVV10_structure_relaxed_from_a_polar_start": {"cell_A": [[4.6829, 0.0, 0.0], [0.0, 4.3773, 0.0], [0.0, 0.0, 18.0]], "fractional_positions": {"Ge": "0.0971 0.0000 0.5680", "Pb": "0.5606 0.5000 0.4197", "Te": "0.4876 0.5000 0.5835; 0.0284 0.0000 0.4166"}}, "run_times": ["r²SCAN+rVV10 relaxation in VASP, 11 runs (4 atoms): 113 to 1,525 s each on 16 vCPUs (AMD EPYC, Intel Xeon).", "r²SCAN+rVV10 single point and bands in VASP (4 atoms): 131 s on 32 vCPUs (AMD EPYC).", "r²SCAN+rVV10 relaxation in VASP (4 atoms): 606 s on 8 vCPUs (AMD EPYC).", "r²SCAN+rVV10 elastic band in VASP, 2 runs (4 atoms): 1,138 to 1,836 s each on 32 vCPUs (AMD EPYC, Intel Xeon).", "r²SCAN+rVV10 Berry phases in VASP (4 atoms): 728 s on 32 vCPUs (AMD EPYC).", "r²SCAN relaxation in VASP, 10 runs (4 atoms): 203 to 1,800 s each on 16 vCPUs (AMD EPYC, Intel Xeon).", "r²SCAN single point and bands in VASP (4 atoms): 127 s on 32 vCPUs (AMD EPYC).", "r²SCAN relaxation in VASP (4 atoms): 415 s on 8 vCPUs (Intel Xeon).", "r²SCAN elastic band in VASP (4 atoms): 2,001 s on 32 vCPUs (AMD EPYC).", "r²SCAN Berry phases in VASP (4 atoms): 580 s on 32 vCPUs (Intel Xeon).", "PBEsol relaxation in VASP, 9 runs (4 atoms): 103 to 1,218 s each on 8 vCPUs (AMD EPYC, Intel Xeon).", "PBEsol single point and bands in VASP (4 atoms): 93 s on 16 vCPUs (Intel Xeon).", "PBEsol single point and bands with spin–orbit coupling in VASP (4 atoms): 319 s on 32 vCPUs (Intel Xeon).", "PBEsol relaxation in VASP, 2 runs (4 atoms): 460 to 566 s each on 16 vCPUs (AMD EPYC).", "PBEsol elastic band in VASP, 2 runs (4 atoms): 1,146 to 1,906 s each on 32 vCPUs (AMD EPYC).", "PBEsol Berry phases in VASP (4 atoms): 337 s on 16 vCPUs (AMD EPYC).", "LDA relaxation in VASP, 9 runs (4 atoms): 104 to 728 s each on 8 vCPUs (AMD EPYC, Intel Xeon).", "LDA single point and bands in VASP (4 atoms): 150 s on 16 vCPUs (AMD EPYC).", "LDA relaxation in VASP, 2 runs (4 atoms): 365 to 467 s each on 16 vCPUs (AMD EPYC).", "LDA elastic band in VASP, 2 runs (4 atoms): 684 to 1,863 s each on 32 vCPUs (AMD EPYC).", "LDA Berry phases in VASP (4 atoms): 368 s on 16 vCPUs (AMD EPYC).", "HSE06 single point in VASP, 3 runs (4 atoms): 1,146 to 1,822 s each on 32 vCPUs (AMD EPYC, Intel Xeon).", "r²SCAN+rVV10 single points with spin in VASP, 2 runs (4 atoms): 908 to 1,039 s each on 16 vCPUs (AMD EPYC, Intel Xeon).", "HSE06 Berry phases in VASP (4 atoms): 760 s on 16 vCPUs (AMD EPYC).", "a search for other forms with the learned potential PET-MAD (16 atoms): 62 s on 16 vCPUs (AMD EPYC).", "r²SCAN+rVV10 relaxation in VASP, 2 runs (16 atoms): 1,537 to 1,862 s each on 32 vCPUs (AMD EPYC, Intel Xeon).", "r²SCAN+rVV10 single points in VASP (16 atoms): 406 s on 32 vCPUs (AMD EPYC)."]}